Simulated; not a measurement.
{"formula": "YOF", "space_group": "R-3m", "property": "point defect", "of": {"defect": "interstitial Y"}, "method": {"name": "DD-RSH-CAM supercell at one k-point, with the atoms relaxed from where r²SCAN left them after a search in PBEsol, and corrected for its size, with r²SCAN's changes of energy in a larger supercell of 132 atoms", "program": "VASP 6.6.1, with our DFT code for the band gap and the permittivities, and pydefect 0.10.1 for the correction", "known_error": "This sort of defect wasn't checked systematically, but donors' levels deeper than 0.1 eV were 0.4 eV from measured ones on average, and anion vacancies' 0.2 eV; those tests had no larger supercell and no relaxation in the hybrid."}, "notes": ["Charges from +3 to −1 were calculated, in a supercell of 66 atoms whose images lie 10.0 Å apart. There, at one mean-value k-point, away from Γ, VASP relaxed nine defect structures with PBEsol, and then, with r²SCAN, the best at each charge that the defect held. A relaxation stops, often at its first step in the second functional, once it is predicted to gain under 4 meV more in the first or 8 meV in the second, and that gain is counted. One that runs out of steps may have up to 50 meV left. The size correction (after Kumagai and Oba) uses a static permittivity of 11.7 to 12.5 by axis.", "Each charge's spin was chosen in PBEsol, at a k-point that splits degenerate levels, so a higher one may be the true one. Only its likeliest places were calculated, so a lower one may have been missed. Only the nearest neighbours are listed, so longer bonds may be left out.", "The remaining notes are on the crystal's structure and ground state.", "The gap in r²SCAN is typically 20 to 30% too narrow, by our tests."], "caution": "Some of these results are doubtful; see the notes after them.", "structure": {"cell": {"a": 3.797, "c": 18.905}, "sites": [["Y", "6c", 0, 0, 0.2415], ["O", "6c", 0, 0, 0.1213], ["F", "6c", 0, 0, 0.3696]], "relaxed_in": "r²SCAN", "starting_structure": "a measured one from the Crystallography Open Database"}, "values": {"host_band_gap_eV": 8.53, "stable_charges": null, "transition_levels": [{"charges": "+3/+2", "above_valence_band_eV": 5.66, "below_conduction_band_eV": 2.87}, {"charges": "+2/0", "above_valence_band_eV": null, "below_conduction_band_eV": null}, {"charges": "0/-1", "above_valence_band_eV": 7.5, "below_conduction_band_eV": 1.04}], "capture_of_a_carrier": {"charge_before": 2, "captures": "hole", "zero_phonon_line_eV": 5.66, "relaxation_energy_eV": 1.11, "mean_phonon_energy_meV": 61, "huang_rhys_factor": 18.1, "classical_barrier_to_nonradiative_capture_eV": 4.66, "emission_peak_if_radiative_eV": 4.55, "emission_width_at_300_K_eV": 0.68}}, "ground_state": {"method": "r²SCAN", "program": "our DFT code", "energy_above_hull_meV_per_atom": 0, "magnetic_order": "none"}, "notes_on_the_results": {"notes": ["VASP then relaxed the perfect cell and five of the defect's structures in DD-RSH-CAM, on the same lattice. The perfect cell's atoms moved by up to 0.02 Å, which gained 0.03 eV, and the defect's structures were given the same moves beforehand. The valence-band top is the perfect cell's highest level, moved by r²SCAN's step from its k-point to the true top, and the gap of 8.5 eV is DD-RSH-CAM's by our DFT code. DD-RSH-CAM's share of exact exchange falls from 100% at short range to 31% at long range, which is the inverse of the crystal's electronic permittivity, and is half way between at 0.3 Å.", "At a charge of +1 it was run only without spin, between two states that have spin. So a lower state there may have been missed, and the level that skips it isn't settled.", "With r²SCAN, VASP also relaxed the states that are stable or nearly so in a larger supercell, of 132 atoms whose images lie 12.8 Å apart, and corrected them likewise. That changed their energies by −0.16 eV at +3, −0.17 eV at +2, −0.06 eV at +1, +0.06 eV at 0 and +0.12 eV at −1. DD-RSH-CAM wasn't run in that cell, and its energies at those charges are given the same changes. A still larger cell might move a level by up to as much again, either way.", "As the Fermi level rises through the gap, the defect's charge seems to go from +3 to +2, then 0, then −1. (+3/+2) lies 5.66 eV above the valence-band top and 2.87 eV below the conduction-band bottom. (+2/0) isn't settled, and came out 6.63 eV above the valence-band top and 1.91 eV below the conduction-band bottom. It takes more than one electron at once (negative U), and there the charge +1 lies 0.20 eV higher. (0/−1) lies 7.50 eV above the valence-band top and 1.04 eV below the conduction-band bottom.", "Counting from the valence-band top, the study from r²SCAN's energies, in HSE06's gap of 6.6 eV, has (+3/+2) at 4.20 eV; (+2/0) at 5.15 eV; (0/−1) at 5.96 eV. That puts (+3/+2) 2.44 eV, (+2/0) 1.50 eV and (0/−1) 0.69 eV below HSE06's conduction-band bottom.", "At a charge of +3, it has 2 O at 2.18 Å and 6 F at 2.22 Å. At a charge of +2, with one unpaired electron and 58% of the atoms' spin on one Y, it has 2 O at 2.26 Å and 6 F at 2.27 Å. At a charge of 0, with one unpaired electron and 51% of the atoms' spin on one Y, it has 2 O at 2.31 Å and 6 F at 2.31 Å. At a charge of −1, it has 2 O at 2.30 Å and 6 F at 2.31 Å.", "The defect's own relaxation in DD-RSH-CAM gained 0.05 eV at +3, 0.02 eV at +2, 0.04 eV at +1, 0.11 eV at 0 and 0.28 eV at −1.", "At a charge of +2 the defect can capture a hole from the valence-band top, which frees 5.66 eV. The atoms then move, by 1.6 amu^½ Å in mass-weighted distance, and give 1.11 eV to phonons, so the emission peaks at 4.55 eV. Of that relaxation, 0.54 eV is the correction for the cell's size, mostly for the ions' polarisation beyond it. The motion and its forces are only those within the cell. By the forces that set off that motion, the phonons' mean energy is 61 meV, and so the Huang–Rhys factor is 18. That makes the band 0.62 eV wide at half its height in the cold, and 0.68 eV at 300 K. The two states' parabolas cross 4.7 eV up, which is the classical barrier to capture without light. Any error in DD-RSH-CAM's gap passes into these energies. Stiff modes rule the phonons' mean energy, so the Huang–Rhys factor is a lower bound. This hybrid's light wasn't checked against measurement.", "In the study in r²SCAN, the last electron at a charge of −1 is bound hardly more deeply, if at all, than one that traps itself in the perfect crystal, which gains perhaps 0.66 eV with its self-interaction avoided. So it may belong or pass to the host, and that charge may not be stable. In our tests on nine oxides of Zn, Cd or main-group metals, DD-RSH-CAM's gap was always wider than the measured one, by 0.7 eV on average. So this gap may be too wide, and levels may lie nearer one edge or both than is given."]}, "run_times": {"this_property": ["Our DFT code, r²SCAN DFPT permittivity and Born charges with their ground state (6 atoms, 108 k-points, 108-point k-mesh for the density and further k-points of its own for the field's response): 13 s on 4 vCPUs (Intel Xeon Platinum 8375C).", "Our DFT code, RPA@r²SCAN dielectric matrix at one q-point with its ground state (6 atoms, 4 k-points, 706 empty bands, 150 eV screening cutoff): 6 s on 4 vCPUs (Intel Xeon).", "Our DFT code, DD-RSH-CAM single point (6 atoms, 64 k-points): 18 s on 16 vCPUs (AMD EPYC).", "Our DFT code, DD-RSH-CAM's screened stand-in single point with band energies (6 atoms, 64 k-points, bands at 4 k-points): 10 s on 16 vCPUs (AMD EPYC).", "Our DFT code, r²SCAN single point (6 atoms, 108 k-points): 3 s on 4 vCPUs (AMD EPYC).", "Our DFT code, HSE06 single point with band energies (6 atoms, 64 k-points, bands at 4 k-points): 24 s on 16 vCPUs (Intel Xeon).", "Our DFT code, r²SCAN single point with band energies (6 atoms, 256 k-points, bands at 4 k-points): 3 s on 4 vCPUs (AMD EPYC).", "Our DFT code, r²SCAN DFPT Γ-point phonons, permittivity and Born charges with their ground state (6 atoms, 108 k-points, 108-point k-mesh for the density and further k-points of its own for the field's response): 9 s on 4 vCPUs (AMD EPYC).", "pydefect, finite-size charge corrections, 22 runs: 2 to 3 s each on 4 vCPUs, summing to 46 s.", "Its runs, timed or not, include those on the perfect crystal, and the semilocal search for the defect's structures."]}}